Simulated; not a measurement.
{"pair": "Si–Cs", "atomic_numbers": [14, 55], "series": ["Short-range repulsion between Si and another atom", "Short-range repulsion between Cs and another atom"], "about": "The energy of two neutral atoms as they're pushed together, over that of the separate atoms in the same method. It sets how an ion scatters and slows in plasma etching, sputtering and implantation. Each value is that of the lowest electronic state found with the nuclei at rest. A real collision can be too fast to stay in that state, and can eject electrons, and in a solid the neighbours change the last few eV.", "method": "All-electron calculations in PySCF, spin-unrestricted, with scalar relativity (spin-free X2C), Gaussian nuclei, density fitting and no spin–orbit coupling. The basis is Dyall's uncontracted all-electron triple-zeta one, to which we added even-tempered diffuse functions, and d and f functions in its gaps. It has no counterpoise correction. Of the functionals, r²SCAN is the main one, and only ωB97M-V has a term for dispersion.", "search": "At each distance r²SCAN searched the spins and the numbers of filled σ, π, δ and φ orbitals, in the like double-zeta basis, with real orbitals and the symmetry C2v. It moved one electron at a time, tried the neighbouring distances' configurations and orbitals, and tried opposite spins on the two atoms. The other methods ranked up to twelve of its configurations within 2 eV of its lowest, in that basis. Its own lowest few and each of theirs were then run in the triple-zeta basis, where each method gives its lowest. They all start from r²SCAN's orbitals, so they can miss a state that it puts higher or lacks, as where Hartree–Fock would part the two spins further, or slide into another of the same symmetry. No solution's stability was tested, so one may be a saddle point, and too high. For each free atom, up to eight within 2 eV were run in every method. A d-block atom was also run from every high-spin filling of its s and d orbitals, and of their hybrids. Under about 100 eV, Hartree–Fock then made a like search of its own for the pair, and gives the lower of its two results. MP2 and CCSD(T) weren't run on that search's states.", "correlated_methods": "CCSD(T) is unrestricted MP2 in the triple-zeta basis, plus the difference between CCSD(T) and MP2 in the double-zeta one, without its highest empty orbitals. For the pair it's the lowest over the configurations that are lowest in r²SCAN, ωB97M-V or MP2. A run with an amplitude over 0.6 has broken down, and isn't counted, for the pair or for an atom. CCSD(T) also needs the same Hartree–Fock determinant in both bases. So under 100 eV it isn't given where a jump in the difference between their MP2 correlation energies suggests otherwise, as at about 0.2% of points. MP2 and CCSD(T) correlate the outer 13 of the 69 electrons, and are given only at distances where a gap still lies between those and the rest. In MP2 tests of four heavy pairs that freeze shallow shells, that raised the repulsion by up to 4% at 20 to 110 eV, and by up to 16% at a few eV.", "formulas": "ZBL, Kr–C and Molière aren't calculations of this pair. They're the general screened Coulomb formulas that simulators of sputtering and implantation use, with the last two on Firsov's screening length, as in SDTrimSP's manual (Mutzke et al., report IPP 2019-02).", "numerical_checks": "A sample of 89 pairs was searched again, about twice as widely. Atoms with open d shells are the hardest to search, and there is one such atom in 39 of those pairs, and two in 14. Of the sample's 1845 distances, the second search was over 0.05 eV lower at 5 (at worst by 0.08 eV, for Mg–La at 2.2 Å, or 4% of its energy of 2.11 eV), and the first at 4 (at worst by 0.12 eV, for Br–Zr at 2 Å, or 7.1% of its energy of -1.67 eV). At 24 test geometries of 12 pairs, a much finer grid, exact integrals on the same density, and dropping fewer nearly dependent functions each moved r²SCAN's repulsion by at most 0.004 eV, and at most 0.7%.", "lab_check": "This sort of pair hasn't been checked against measurements, which we have only for pairs of noble gases. Pairs of noble gases missed our check against 26 curves of 14 pairs, which were fitted to the scattering of fast beams between 1954 and 1974, and mostly come from one review (Leonas, Sov. Phys. Usp. 15, 266 (1973)). At the middles of those curves, from 0.4 to 78 eV, r²SCAN's closest approach is off by a mean 5.4% (the mark was 5%, the signed mean is +3.7% and the worst 13%), CCSD(T)'s by 5.4% and the ZBL formula's by 9.7%. In its changes between pairs, of a mean 0.61 Å, r²SCAN is off by 21% (the mark was a third), with the right sign in 219 of the 222 over 0.1 Å.", "free_atoms_in_r²SCAN": {"Si": {"spin": 2, "highest_filled_level_eV": -4.9}, "Cs": {"spin": 1, "highest_filled_level_eV": -2.32}}, "energies_eV": [{"distance_Å": 0.25, "r²SCAN": 8085.4, "LDA": 8065.9, "PBE0": 8082.7, "ωB97M-V": 8087.1, "Hartree–Fock": 8101.6, "ZBL": 8206.7, "Kr–C": 7979.0, "Molière": 7976.3}, {"distance_Å": 0.3, "r²SCAN": 5392.9, "LDA": 5375.6, "PBE0": 5390.6, "ωB97M-V": 5394.8, "Hartree–Fock": 5408.4, "ZBL": 5334.4, "Kr–C": 5214.3, "Molière": 5395.1}, {"distance_Å": 0.35, "r²SCAN": 3696.1, "LDA": 3680.9, "PBE0": 3694.3, "ωB97M-V": 3698.0, "Hartree–Fock": 3711.4, "ZBL": 3618.3, "Kr–C": 3548.3, "Molière": 3819.2}, {"distance_Å": 0.4, "r²SCAN": 2593.6, "LDA": 2579.9, "PBE0": 2592.4, "ωB97M-V": 2595.4, "Hartree–Fock": 2609.6, "ZBL": 2537.4, "Kr–C": 2490.4, "Molière": 2791.8}, {"distance_Å": 0.45, "r²SCAN": 1880.8, "LDA": 1868.6, "PBE0": 1880.0, "ωB97M-V": 1882.6, "Hartree–Fock": 1896.4, "ZBL": 1827.6, "Kr–C": 1791.7, "Molière": 2088.5}, {"distance_Å": 0.5, "r²SCAN": 1408.2, "LDA": 1397.8, "PBE0": 1407.7, "ωB97M-V": 1410.1, "Hartree–Fock": 1423.1, "ZBL": 1345.7, "Kr–C": 1315.7, "Molière": 1589.4}, {"distance_Å": 0.6, "r²SCAN": 842.4, "LDA": 834.1, "PBE0": 842.0, "ωB97M-V": 843.5, "Hartree–Fock": 854.5, "ZBL": 768.2, "Kr–C": 745.7, "Molière": 954.4}, {"distance_Å": 0.7, "r²SCAN": 513.7, "LDA": 507.2, "PBE0": 513.5, "ωB97M-V": 514.7, "Hartree–Fock": 523.1, "MP2": 520.2, "CCSD(T)": 520.5, "ZBL": 462.0, "Kr–C": 445.0, "Molière": 592.4}, {"distance_Å": 0.8, "r²SCAN": 324.1, "LDA": 319.3, "PBE0": 324.2, "ωB97M-V": 325.1, "Hartree–Fock": 331.1, "MP2": 328.8, "CCSD(T)": 328.9, "ZBL": 288.8, "Kr–C": 276.1, "Molière": 376.1}, {"distance_Å": 0.9, "r²SCAN": 215.8, "LDA": 212.2, "PBE0": 216.0, "ωB97M-V": 216.7, "Hartree–Fock": 221.1, "MP2": 219.0, "CCSD(T)": 219.1, "ZBL": 186.1, "Kr–C": 176.5, "Molière": 242.7}, {"distance_Å": 1.0, "r²SCAN": 149.9, "LDA": 147.3, "PBE0": 150.0, "ωB97M-V": 150.8, "Hartree–Fock": 154.4, "MP2": 152.3, "CCSD(T)": 152.4, "ZBL": 122.8, "Kr–C": 115.3, "Molière": 158.6}, {"distance_Å": 1.1, "r²SCAN": 106.5, "LDA": 104.0, "PBE0": 106.4, "ωB97M-V": 106.9, "Hartree–Fock": 110.6, "MP2": 108.2, "CCSD(T)": 108.3, "ZBL": 82.77, "Kr–C": 76.69, "Molière": 104.7}, {"distance_Å": 1.2, "r²SCAN": 75.23, "LDA": 72.99, "PBE0": 75.14, "ωB97M-V": 75.5, "Hartree–Fock": 79.16, "MP2": 76.74, "CCSD(T)": 76.84, "ZBL": 56.81, "Kr–C": 51.68, "Molière": 69.73}, {"distance_Å": 1.3, "r²SCAN": 52.72, "LDA": 50.77, "PBE0": 52.63, "ωB97M-V": 52.93, "Hartree–Fock": 56.33, "MP2": 54.03, "CCSD(T)": 54.16, "ZBL": 39.64, "Kr–C": 35.2, "Molière": 46.75}, {"distance_Å": 1.4, "r²SCAN": 36.56, "LDA": 34.89, "PBE0": 36.49, "ωB97M-V": 36.73, "Hartree–Fock": 39.84, "MP2": 37.67, "CCSD(T)": 37.81, "ZBL": 28.08, "Kr–C": 24.17, "Molière": 31.53}, {"distance_Å": 1.5, "r²SCAN": 25.11, "LDA": 23.71, "PBE0": 25.07, "ωB97M-V": 25.28, "Hartree–Fock": 28.11, "MP2": 26.06, "CCSD(T)": 26.2, "ZBL": 20.17, "Kr–C": 16.71, "Molière": 21.37}, {"distance_Å": 1.6, "r²SCAN": 17.1, "LDA": 15.94, "PBE0": 17.11, "ωB97M-V": 17.29, "Hartree–Fock": 19.87, "MP2": 17.94, "CCSD(T)": 18.08, "ZBL": 14.67, "Kr–C": 11.62, "Molière": 14.55}, {"distance_Å": 1.8, "r²SCAN": 7.73, "LDA": 6.894, "PBE0": 7.789, "ωB97M-V": 7.947, "Hartree–Fock": 10.16, "MP2": 8.423, "CCSD(T)": 8.539, "ZBL": 8.037, "Kr–C": 5.695, "Molière": 6.826}, {"distance_Å": 2.0, "r²SCAN": 3.257, "LDA": 2.604, "PBE0": 3.336, "ωB97M-V": 3.476, "Hartree–Fock": 5.436, "MP2": 3.869, "CCSD(T)": 3.949, "ZBL": 4.577, "Kr–C": 2.83, "Molière": 3.241}, {"distance_Å": 2.2, "r²SCAN": 1.114, "LDA": 0.564, "PBE0": 1.183, "ωB97M-V": 1.28, "Hartree–Fock": 3.032, "MP2": 1.652, "CCSD(T)": 1.685, "ZBL": 2.691, "Kr–C": 1.422, "Molière": 1.554}, {"distance_Å": 2.4, "r²SCAN": 0.048, "LDA": -0.388, "PBE0": 0.139, "ωB97M-V": 0.172, "Hartree–Fock": 1.554, "MP2": 0.536, "CCSD(T)": 0.532, "ZBL": 1.622, "Kr–C": 0.72, "Molière": 0.752}, {"distance_Å": 2.6, "r²SCAN": -0.965, "LDA": -1.2, "PBE0": -0.857, "ωB97M-V": -0.615, "Hartree–Fock": 0.246, "MP2": -0.59, "CCSD(T)": -0.498, "ZBL": 0.998, "Kr–C": 0.368, "Molière": 0.366}, {"distance_Å": 2.8, "r²SCAN": -1.543, "LDA": -1.694, "PBE0": -1.432, "ωB97M-V": -1.244, "Hartree–Fock": -0.548, "MP2": -1.236, "CCSD(T)": -1.152, "ZBL": 0.623, "Kr–C": 0.189, "Molière": 0.179}], "closest_approach": {"about": "The turning point of a head-on collision with that energy in the centre-of-mass frame, by interpolating each method's energies.", "values": [{"energy_eV": 1, "distance_Å": {"r²SCAN": 2.217, "LDA": 2.142, "PBE0": 2.228, "ωB97M-V": 2.241, "Hartree–Fock": 2.477, "MP2": 2.311, "CCSD(T)": 2.311, "ZBL": 2.599, "Kr–C": 2.303, "Molière": 2.321}, "formulas'_errors_in_%_of_r²SCAN's_distance": {"ZBL": 17.3, "Kr–C": 3.9, "Molière": 4.7}, "of_the_methods_but_Hartree–Fock": {"spread_in_%_of_r²SCAN's_distance": 7.6, "against_ZBL": "all stop the atoms closer together"}}, {"energy_eV": 3, "distance_Å": {"r²SCAN": 2.018, "LDA": 1.973, "PBE0": 2.023, "ωB97M-V": 2.033, "Hartree–Fock": 2.203, "MP2": 2.063, "CCSD(T)": 2.068, "ZBL": 2.158, "Kr–C": 1.983, "Molière": 2.021}, "formulas'_errors_in_%_of_r²SCAN's_distance": {"ZBL": 7.0, "Kr–C": -1.7, "Molière": 0.1}, "of_the_methods_but_Hartree–Fock": {"spread_in_%_of_r²SCAN's_distance": 4.7, "against_ZBL": "all stop the atoms closer together"}}, {"energy_eV": 10, "distance_Å": {"r²SCAN": 1.736, "LDA": 1.713, "PBE0": 1.737, "ωB97M-V": 1.741, "Hartree–Fock": 1.805, "MP2": 1.755, "CCSD(T)": 1.758, "ZBL": 1.726, "Kr–C": 1.642, "Molière": 1.699}, "formulas'_errors_in_%_of_r²SCAN's_distance": {"ZBL": -0.6, "Kr–C": -5.4, "Molière": -2.1}, "of_the_methods_but_Hartree–Fock": {"spread_in_%_of_r²SCAN's_distance": 2.6, "against_ZBL": "they disagree on the sign"}}, {"energy_eV": 30, "distance_Å": {"r²SCAN": 1.453, "LDA": 1.439, "PBE0": 1.452, "ωB97M-V": 1.454, "Hartree–Fock": 1.481, "MP2": 1.462, "CCSD(T)": 1.463, "ZBL": 1.381, "Kr–C": 1.342, "Molière": 1.413}, "formulas'_errors_in_%_of_r²SCAN's_distance": {"ZBL": -5.0, "Kr–C": -7.6, "Molière": -2.8}, "of_the_methods_but_Hartree–Fock": {"spread_in_%_of_r²SCAN's_distance": 1.6, "against_ZBL": "all stop the atoms farther apart"}}, {"energy_eV": 100, "distance_Å": {"r²SCAN": 1.118, "LDA": 1.111, "PBE0": 1.118, "ωB97M-V": 1.119, "Hartree–Fock": 1.13, "MP2": 1.123, "CCSD(T)": 1.123, "ZBL": 1.051, "Kr–C": 1.035, "Molière": 1.111}, "formulas'_errors_in_%_of_r²SCAN's_distance": {"ZBL": -6.0, "Kr–C": -7.5, "Molière": -0.6}, "of_the_methods_but_Hartree–Fock": {"spread_in_%_of_r²SCAN's_distance": 1.1, "against_ZBL": "all stop the atoms farther apart"}}, {"energy_eV": 300, "distance_Å": {"r²SCAN": 0.818, "LDA": 0.815, "PBE0": 0.818, "ωB97M-V": 0.819, "Hartree–Fock": 0.823, "MP2": 0.822, "CCSD(T)": 0.822, "ZBL": 0.792, "Kr–C": 0.782, "Molière": 0.851}, "formulas'_errors_in_%_of_r²SCAN's_distance": {"ZBL": -3.2, "Kr–C": -4.4, "Molière": 4.0}, "of_the_methods_but_Hartree–Fock": {"spread_in_%_of_r²SCAN's_distance": 0.9, "against_ZBL": "all stop the atoms farther apart"}}, {"energy_eV": 1000, "distance_Å": {"r²SCAN": 0.566, "LDA": 0.564, "PBE0": 0.566, "ωB97M-V": 0.566, "Hartree–Fock": 0.568, "ZBL": 0.552, "Kr–C": 0.547, "Molière": 0.591}, "formulas'_errors_in_%_of_r²SCAN's_distance": {"ZBL": -2.5, "Kr–C": -3.3, "Molière": 4.4}, "of_the_methods_but_Hartree–Fock": {"spread_in_%_of_r²SCAN's_distance": 0.4, "against_ZBL": "all stop the atoms farther apart"}}, {"energy_eV": 3000, "distance_Å": {"r²SCAN": 0.3789, "LDA": 0.3783, "PBE0": 0.3789, "ωB97M-V": 0.379, "Hartree–Fock": 0.3797, "ZBL": 0.3759, "Kr–C": 0.3732, "Molière": 0.3881}, "formulas'_errors_in_%_of_r²SCAN's_distance": {"ZBL": -0.8, "Kr–C": -1.5, "Molière": 2.4}, "of_the_methods_but_Hartree–Fock": {"spread_in_%_of_r²SCAN's_distance": 0.2, "against_ZBL": "all stop the atoms farther apart"}}]}, "momentum_transfer_cross_section": {"about": "The classical scattering integral of 1 − cos θ over the impact area, at that energy in the centre-of-mass frame, by our own quadrature. A calculated curve counts only where it's positive, so the pair's attraction is left out. The nuclear stopping is the energy that the moving atom loses to one at rest, integrated over the impact area, and so is that area times half its loss in a head-on collision. It's for the elements' mean masses, and leaves out electronic stopping.", "values": [{"energy_eV": 100, "area_Å²": {"r²SCAN": 4.7, "LDA": 4.64, "PBE0": 4.7, "ωB97M-V": 4.71, "Hartree–Fock": 4.81, "MP2": 4.74, "CCSD(T)": 4.75, "ZBL": 4.11, "Kr–C": 3.96, "Molière": 4.51}, "formulas'_errors_in_%_of_r²SCAN's_area": {"ZBL": -12.7, "Kr–C": -15.8, "Molière": -4.2}, "nuclear_stopping": {"Si on Cs": {"energy_in_the_laboratory_eV": 121, "eV_Å²": {"r²SCAN": 164.0, "ZBL": 143.0}}, "Cs on Si": {"energy_in_the_laboratory_eV": 573, "eV_Å²": {"r²SCAN": 777.0, "ZBL": 678.0}}}}, {"energy_eV": 300, "area_Å²": {"r²SCAN": 2.64, "LDA": 2.62, "PBE0": 2.64, "ωB97M-V": 2.65, "Hartree–Fock": 2.68, "MP2": 2.66, "CCSD(T)": 2.66, "ZBL": 2.4, "Kr–C": 2.34, "Molière": 2.75}, "formulas'_errors_in_%_of_r²SCAN's_area": {"ZBL": -9.2, "Kr–C": -11.4, "Molière": 4.1}, "nuclear_stopping": {"Si on Cs": {"energy_in_the_laboratory_eV": 363, "eV_Å²": {"r²SCAN": 277.0, "ZBL": 251.0}}, "Cs on Si": {"energy_in_the_laboratory_eV": 1720, "eV_Å²": {"r²SCAN": 1310.0, "ZBL": 1190.0}}}}, {"energy_eV": 1000, "area_Å²": {"r²SCAN": 1.29, "LDA": 1.29, "PBE0": 1.29, "ωB97M-V": 1.3, "Hartree–Fock": 1.31, "ZBL": 1.22, "Kr–C": 1.19, "Molière": 1.41}, "formulas'_errors_in_%_of_r²SCAN's_area": {"ZBL": -6.0, "Kr–C": -7.8, "Molière": 9.1}, "nuclear_stopping": {"Si on Cs": {"energy_in_the_laboratory_eV": 1211, "eV_Å²": {"r²SCAN": 452.0, "ZBL": 424.0}}, "Cs on Si": {"energy_in_the_laboratory_eV": 5732, "eV_Å²": {"r²SCAN": 2140.0, "ZBL": 2010.0}}}}, {"energy_eV": 3000, "area_Å²": {"r²SCAN": 0.609, "LDA": 0.606, "PBE0": 0.609, "ωB97M-V": 0.609, "Hartree–Fock": 0.613, "ZBL": 0.593, "Kr–C": 0.585, "Molière": 0.66}, "formulas'_errors_in_%_of_r²SCAN's_area": {"ZBL": -2.6, "Kr–C": -4.0, "Molière": 8.4}, "nuclear_stopping": {"Si on Cs": {"energy_in_the_laboratory_eV": 3634, "eV_Å²": {"r²SCAN": 637.0, "ZBL": 621.0}}, "Cs on Si": {"energy_in_the_laboratory_eV": 17197, "eV_Å²": {"r²SCAN": 3020.0, "ZBL": 2940.0}}}}]}, "electronic_states": {"about": "In r²SCAN. The screening is the energy as a share of the bare nuclei's repulsion. The spin is the excess of electrons with one spin over those with the other, or 2S. Where S² is well over S(S + 1), the determinant mixes several spin states, and its spin needn't be the true ground state's. Other methods' spins are given where their lowest configuration's differs. A dipole is positive if the second atom's end is. The next configuration's energy is over the lowest's, and is given only where one that was run lies within 1 eV. It has to differ in its numbers of σ, π, δ or φ electrons, or of doubly filled orbitals.", "values": [{"distance_Å": 0.25, "screening": 0.182, "electrons": "27 σ, 29 π, 12 δ, 1 φ", "spin": 3, "S²": 3.75, "highest_filled_level_eV": -2.83, "dipole_D": 1.24, "starts_tried": 21}, {"distance_Å": 0.3, "screening": 0.146, "electrons": "27 σ, 30 π, 12 δ", "spin": 3, "S²": 3.75, "highest_filled_level_eV": -3.26, "dipole_D": 0.19, "next_configuration_eV": 0.64, "starts_tried": 18}, {"distance_Å": 0.35, "screening": 0.117, "electrons": "27 σ, 30 π, 12 δ", "spin": 3, "S²": 3.76, "highest_filled_level_eV": -2.89, "dipole_D": -3.55, "starts_tried": 18}, {"distance_Å": 0.4, "screening": 0.0936, "electrons": "28 σ, 29 π, 12 δ", "spin": 1, "S²": 0.78, "highest_filled_level_eV": -2.1, "dipole_D": -2.75, "spin_in_other_methods": {"Hartree–Fock": 3}, "next_configuration_eV": 0.75, "starts_tried": 16}, {"distance_Å": 0.45, "screening": 0.0763, "electrons": "28 σ, 29 π, 12 δ", "spin": 1, "S²": 0.77, "highest_filled_level_eV": -2.16, "dipole_D": -1.92, "spin_in_other_methods": {"Hartree–Fock": 3}, "next_configuration_eV": 0.8, "starts_tried": 22}, {"distance_Å": 0.5, "screening": 0.0635, "electrons": "28 σ, 30 π, 11 δ", "spin": 3, "S²": 3.76, "highest_filled_level_eV": -3.15, "dipole_D": -2.35, "next_configuration_eV": 0.6, "starts_tried": 20}, {"distance_Å": 0.6, "screening": 0.0456, "electrons": "30 σ, 29 π, 10 δ", "spin": 3, "S²": 3.76, "highest_filled_level_eV": -3.43, "dipole_D": 1.88, "starts_tried": 19}, {"distance_Å": 0.7, "screening": 0.0324, "electrons": "30 σ, 29 π, 10 δ", "spin": 3, "S²": 3.76, "highest_filled_level_eV": -3.56, "dipole_D": 4.09, "next_configuration_eV": 0.5, "starts_tried": 23}, {"distance_Å": 0.8, "screening": 0.0234, "electrons": "30 σ, 29 π, 10 δ", "spin": 3, "S²": 3.77, "highest_filled_level_eV": -3.61, "dipole_D": 5.06, "spin_in_other_methods": {"Hartree–Fock": 5}, "next_configuration_eV": 0.03, "starts_tried": 24}, {"distance_Å": 0.9, "screening": 0.0175, "electrons": "30 σ, 30 π, 9 δ", "spin": 3, "S²": 3.77, "highest_filled_level_eV": -3.97, "dipole_D": 4.83, "spin_in_other_methods": {"Hartree–Fock": 5}, "next_configuration_eV": 0.01, "starts_tried": 22}, {"distance_Å": 1.0, "screening": 0.0135, "electrons": "30 σ, 30 π, 9 δ", "spin": 3, "S²": 3.77, "highest_filled_level_eV": -3.8, "dipole_D": 4.62, "next_configuration_eV": 0.74, "starts_tried": 16}, {"distance_Å": 1.1, "screening": 0.0106, "electrons": "30 σ, 30 π, 9 δ", "spin": 3, "S²": 3.77, "highest_filled_level_eV": -2.92, "dipole_D": 4.07, "spin_in_other_methods": {"LDA": 1, "PBE0": 1, "ωB97M-V": 1, "MP2": 1, "CCSD(T)": 1}, "next_configuration_eV": 0.02, "starts_tried": 18}, {"distance_Å": 1.2, "screening": 0.00814, "electrons": "30 σ, 31 π, 8 δ", "spin": 1, "S²": 0.77, "highest_filled_level_eV": -3.2, "dipole_D": 3.59, "next_configuration_eV": 0.86, "starts_tried": 14}, {"distance_Å": 1.3, "screening": 0.00618, "electrons": "30 σ, 31 π, 8 δ", "spin": 1, "S²": 0.77, "highest_filled_level_eV": -3.2, "dipole_D": 3.77, "starts_tried": 14}, {"distance_Å": 1.4, "screening": 0.00462, "electrons": "30 σ, 31 π, 8 δ", "spin": 1, "S²": 0.77, "highest_filled_level_eV": -3.21, "dipole_D": 4.12, "starts_tried": 14}, {"distance_Å": 1.5, "screening": 0.0034, "electrons": "30 σ, 31 π, 8 δ", "spin": 1, "S²": 0.77, "highest_filled_level_eV": -3.21, "dipole_D": 4.52, "starts_tried": 14}, {"distance_Å": 1.6, "screening": 0.00247, "electrons": "30 σ, 31 π, 8 δ", "spin": 1, "S²": 0.77, "highest_filled_level_eV": -3.19, "dipole_D": 4.91, "starts_tried": 14}, {"distance_Å": 1.8, "screening": 0.00125, "electrons": "30 σ, 31 π, 8 δ", "spin": 1, "S²": 0.77, "highest_filled_level_eV": -3.1, "dipole_D": 5.54, "starts_tried": 14}, {"distance_Å": 2.0, "screening": 0.000588, "electrons": "30 σ, 31 π, 8 δ", "spin": 1, "S²": 0.76, "highest_filled_level_eV": -2.96, "dipole_D": 6.0, "starts_tried": 13}, {"distance_Å": 2.2, "screening": 0.000221, "electrons": "30 σ, 31 π, 8 δ", "spin": 1, "S²": 0.76, "highest_filled_level_eV": -2.83, "dipole_D": 6.44, "next_configuration_eV": 0.63, "starts_tried": 13}, {"distance_Å": 2.4, "screening": 1.04e-05, "electrons": "31 σ, 30 π, 8 δ", "spin": 3, "S²": 3.75, "highest_filled_level_eV": -2.77, "dipole_D": 5.44, "spin_in_other_methods": {"LDA": 1, "PBE0": 1, "ωB97M-V": 1, "CCSD(T)": 1}, "next_configuration_eV": 0.04, "starts_tried": 17}, {"distance_Å": 2.6, "screening": -0.000226, "electrons": "31 σ, 30 π, 8 δ", "spin": 3, "S²": 3.75, "highest_filled_level_eV": -3.01, "dipole_D": 6.82, "next_configuration_eV": 0.6, "starts_tried": 17}, {"distance_Å": 2.8, "screening": -0.00039, "electrons": "31 σ, 30 π, 8 δ", "spin": 3, "S²": 3.75, "highest_filled_level_eV": -3.16, "dipole_D": 7.96, "starts_tried": 14}]}, "convergence_with_the_basis": [{"distance_Å": 0.4, "r²SCAN_eV": {"double_zeta": 2626.4, "triple_zeta": 2593.6, "quadruple_zeta": 2588.1}, "triple_over_quadruple_in_%": 0.2}, {"distance_Å": 0.8, "r²SCAN_eV": {"double_zeta": 328.8, "triple_zeta": 324.1, "quadruple_zeta": 323.6}, "triple_over_quadruple_in_%": 0.2}, {"distance_Å": 1.5, "r²SCAN_eV": {"double_zeta": 25.37, "triple_zeta": 25.11, "quadruple_zeta": 25.05}, "triple_over_quadruple_in_%": 0.2}, {"distance_Å": 2.0, "r²SCAN_eV": {"double_zeta": 3.435, "triple_zeta": 3.257, "quadruple_zeta": 3.23}, "triple_over_quadruple_in_%": 0.8}], "against_VASP": {"about": "How close VASP's PAW files can come. These are other runs than those above: r²SCAN without spin and with Fermi smearing of 0.3 eV, for the pair and its atoms, so that both codes treat spin and occupations alike. The values are free energies. VASP had its PBE-made files, a cubic box of 11 Å and the stated cutoff. Its error is against PySCF with all electrons, and includes those of its frozen cores, its overlapping spheres, its cutoff and its box, and that of PySCF's basis. The box's reached 3.5% in tests with Cs, at 3 eV. VASP's error is given as a percentage only where the all-electron repulsion is over 3 eV. A null is a run that didn't converge or finish, as VASP's may not where its spheres overlap far.", "values": [{"distance_Å": 0.9, "all_electrons_eV": 215.9, "VASP_eV": {"Si and Cs_sv at 400 eV": 199.2, "Si_sv_GW and Cs_sv_GW at 900 eV": 268.1}, "error_in_%": {"Si and Cs_sv at 400 eV": -7.8, "Si_sv_GW and Cs_sv_GW at 900 eV": 24.2}}, {"distance_Å": 1.0, "all_electrons_eV": 150.2, "VASP_eV": {"Si and Cs_sv at 400 eV": 149.1, "Si_sv_GW and Cs_sv_GW at 900 eV": 195.8}, "error_in_%": {"Si and Cs_sv at 400 eV": -0.7, "Si_sv_GW and Cs_sv_GW at 900 eV": 30.4}}, {"distance_Å": 1.1, "all_electrons_eV": 106.2, "VASP_eV": {"Si and Cs_sv at 400 eV": 108.8, "Si_sv_GW and Cs_sv_GW at 900 eV": 137.4}, "error_in_%": {"Si and Cs_sv at 400 eV": 2.4, "Si_sv_GW and Cs_sv_GW at 900 eV": 29.3}}, {"distance_Å": 1.2, "all_electrons_eV": 74.97, "VASP_eV": {"Si and Cs_sv at 400 eV": 77.29, "Si_sv_GW and Cs_sv_GW at 900 eV": 92.19}, "error_in_%": {"Si and Cs_sv at 400 eV": 3.1, "Si_sv_GW and Cs_sv_GW at 900 eV": 23.0}}, {"distance_Å": 1.3, "all_electrons_eV": 52.47, "VASP_eV": {"Si and Cs_sv at 400 eV": 53.98, "Si_sv_GW and Cs_sv_GW at 900 eV": 60.19}, "error_in_%": {"Si and Cs_sv at 400 eV": 2.9, "Si_sv_GW and Cs_sv_GW at 900 eV": 14.7}}, {"distance_Å": 1.4, "all_electrons_eV": 36.31, "VASP_eV": {"Si and Cs_sv at 400 eV": 37.29, "Si_sv_GW and Cs_sv_GW at 900 eV": 39.3}, "error_in_%": {"Si and Cs_sv at 400 eV": 2.7, "Si_sv_GW and Cs_sv_GW at 900 eV": 8.2}}, {"distance_Å": 1.5, "all_electrons_eV": 24.86, "VASP_eV": {"Si and Cs_sv at 400 eV": 25.6, "Si_sv_GW and Cs_sv_GW at 900 eV": 26.24}, "error_in_%": {"Si and Cs_sv at 400 eV": 2.9, "Si_sv_GW and Cs_sv_GW at 900 eV": 5.5}}, {"distance_Å": 1.6, "all_electrons_eV": 16.87, "VASP_eV": {"Si and Cs_sv at 400 eV": 17.48, "Si_sv_GW and Cs_sv_GW at 900 eV": 17.88}, "error_in_%": {"Si and Cs_sv at 400 eV": 3.6, "Si_sv_GW and Cs_sv_GW at 900 eV": 6.0}}, {"distance_Å": 1.8, "all_electrons_eV": 7.521, "VASP_eV": {"Si and Cs_sv at 400 eV": 7.955, "Si_sv_GW and Cs_sv_GW at 900 eV": 8.066}, "error_in_%": {"Si and Cs_sv at 400 eV": 5.8, "Si_sv_GW and Cs_sv_GW at 900 eV": 7.3}}, {"distance_Å": 2.0, "all_electrons_eV": 3.059, "VASP_eV": {"Si and Cs_sv at 400 eV": 3.365, "Si_sv_GW and Cs_sv_GW at 900 eV": 3.249}, "error_in_%": {"Si and Cs_sv at 400 eV": 10.0, "Si_sv_GW and Cs_sv_GW at 900 eV": 6.2}}, {"distance_Å": 2.2, "all_electrons_eV": 0.913, "VASP_eV": {"Si and Cs_sv at 400 eV": 1.14, "Si_sv_GW and Cs_sv_GW at 900 eV": 1.031}}]}, "run_times": ["a free atom's levels in PySCF, in r²SCAN and then Hartree–Fock, to choose its frozen core, 2 runs (1 atoms): 2 to 6 s each on 16 vCPUs (AMD EPYC).", "all-electron runs of a free atom in PySCF: a search of its configurations in r²SCAN, and then LDA, PBE0, ωB97M-V, Hartree–Fock, MP2 and CCSD(T), 2 runs (1 atoms): 9 to 43 s each on 16 vCPUs (AMD EPYC).", "all-electron runs of the pair at each distance in PySCF: a search of its configurations in r²SCAN, and then LDA, PBE0, ωB97M-V, Hartree–Fock, MP2 and CCSD(T) (2 atoms): 2,146 s on 32 vCPUs (AMD EPYC).", "a search of the pair's configurations, in all-electron Hartree–Fock in PySCF (2 atoms): 1,489 s on 16 vCPUs (AMD EPYC).", "all-electron r²SCAN single points without spin in PySCF, of the pair and its atoms (2 atoms): 62 s on 16 vCPUs (AMD EPYC)."]}